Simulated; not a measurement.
{"formula": "CaY2F8", "space_group": "Fmm2", "property": "infrared spectrum", "method": {"name": "r²SCAN, from the harmonic vibrations at Γ and the Born charges", "program": "dft", "known_error": "In our tests of r²SCAN on 200 measured infrared and Raman lines of 41 crystals, half of the frequencies were within 1.6% and nine in ten within 7%, soft ones worst, but no intensity was compared with a measurement."}, "notes": ["By symmetry, the optical modes are 5A2, seen in Raman spectra alone; and 9A1 + 7B1 + 9B2, seen in both Raman and infrared spectra.", "Only a few kinds of bond are examined in naming a mode's motion, so it may also stretch others.", "The lines are at their harmonic, transverse frequencies. Stability away from Γ wasn't calculated. Intensities are areas, averaged over directions and for a mole of the formula as it's written. A relative one has the largest as 100, and is null where symmetry forbids the line. Brackets give the direction of the field that is absorbed. Only the main shares of the kinetic energy are given.", "The remaining notes are on the crystal's structure and ground state.", "The gap of a halide in r²SCAN is typically 25 to 35% too narrow, by our tests."], "caution": "Some of these results are doubtful; see the notes after them.", "values": {"infrared_active_lines": 25, "strongest_line_cm-1": 378, "its_intensity_km_per_mol": 708, "total_intensity_km_per_mol": 3357, "highest_polar_longitudinal_frequency_cm-1": 540, "lines": [{"frequency_cm-1": 48, "symmetry": "B1 (∥ a)", "relative_intensity": 1, "raman_active": true, "kinetic_energy": "F 86%"}, {"frequency_cm-1": 87, "symmetry": "A2", "relative_intensity": null, "raman_active": true, "kinetic_energy": "F 98%"}, {"frequency_cm-1": 122, "symmetry": "B2 (∥ b)", "relative_intensity": 13, "raman_active": true, "kinetic_energy": "F 73%, Ca 22%"}, {"frequency_cm-1": 129, "symmetry": "B1 (∥ a)", "relative_intensity": 4, "raman_active": true, "kinetic_energy": "F 92%"}, {"frequency_cm-1": 139, "symmetry": "B1 (∥ a)", "relative_intensity": 27, "raman_active": true, "kinetic_energy": "F 86%"}, {"frequency_cm-1": 151, "symmetry": "A1 (∥ c)", "relative_intensity": 7, "raman_active": true, "kinetic_energy": "F 88%"}, {"frequency_cm-1": 184, "symmetry": "B2 (∥ b)", "relative_intensity": 17, "raman_active": true, "kinetic_energy": "F 80%, Y 17%"}, {"frequency_cm-1": 192, "symmetry": "A1 (∥ c)", "relative_intensity": 3, "raman_active": true, "kinetic_energy": "Y 52%, Ca 30%, F 19%"}, {"frequency_cm-1": 204, "symmetry": "B1 (∥ a)", "relative_intensity": 3, "raman_active": true, "kinetic_energy": "F 92%"}, {"frequency_cm-1": 211, "symmetry": "A2", "relative_intensity": null, "raman_active": true, "kinetic_energy": "Y 56%, F 44%"}, {"frequency_cm-1": 218, "symmetry": "B2 (∥ b)", "relative_intensity": 3, "raman_active": true, "kinetic_energy": "Y 66%, F 31%"}, {"frequency_cm-1": 236, "symmetry": "A1 (∥ c)", "relative_intensity": 14, "raman_active": true, "kinetic_energy": "Y 74%, F 22%"}, {"frequency_cm-1": 241, "symmetry": "B2 (∥ b)", "relative_intensity": 61, "raman_active": true, "kinetic_energy": "F 61%, Y 39%", "motion": "stretches Y–F"}, {"frequency_cm-1": 244, "symmetry": "B1 (∥ a)", "relative_intensity": 14, "raman_active": true, "kinetic_energy": "F 42%, Y 31%, Ca 27%"}, {"frequency_cm-1": 264, "symmetry": "A2", "relative_intensity": null, "raman_active": true, "kinetic_energy": "F 77%, Y 23%"}, {"frequency_cm-1": 272, "symmetry": "A1 (∥ c)", "relative_intensity": 17, "raman_active": true, "kinetic_energy": "F 72%, Ca 24%"}, {"frequency_cm-1": 279, "symmetry": "B1 (∥ a)", "relative_intensity": 7, "raman_active": true, "kinetic_energy": "F 85%", "motion": "stretches Y–F"}, {"frequency_cm-1": 284, "symmetry": "B2 (∥ b)", "relative_intensity": 7, "raman_active": true, "kinetic_energy": "F 90%", "motion": "stretches Y–F"}, {"frequency_cm-1": 291, "symmetry": "A2", "relative_intensity": null, "raman_active": true, "kinetic_energy": "F 84%, Y 16%", "motion": "stretches Y–F"}, {"frequency_cm-1": 305, "symmetry": "A1 (∥ c)", "relative_intensity": 27, "raman_active": true, "kinetic_energy": "F 82%"}, {"frequency_cm-1": 315, "symmetry": "A1 (∥ c)", "relative_intensity": 0, "raman_active": true, "kinetic_energy": "F 98%", "motion": "stretches Y–F"}, {"frequency_cm-1": 316, "symmetry": "B2 (∥ b)", "relative_intensity": 6, "raman_active": true, "kinetic_energy": "F 53%, Ca 28%, Y 19%", "motion": "stretches Y–F"}, {"frequency_cm-1": 340, "symmetry": "B2 (∥ b)", "relative_intensity": 38, "raman_active": true, "kinetic_energy": "F 84%, Ca 15%", "motion": "stretches Y–F"}, {"frequency_cm-1": 378, "symmetry": "B1 (∥ a)", "relative_intensity": 100, "raman_active": true, "kinetic_energy": "F 76%, Ca 18%", "motion": "stretches Ca–F and Y–F"}, {"frequency_cm-1": 390, "symmetry": "A1 (∥ c)", "relative_intensity": 74, "raman_active": true, "kinetic_energy": "F 92%", "motion": "stretches Y–F"}, {"frequency_cm-1": 397, "symmetry": "B2 (∥ b)", "relative_intensity": 20, "raman_active": true, "kinetic_energy": "F 88%", "motion": "stretches Y–F and Ca–F"}, {"frequency_cm-1": 414, "symmetry": "A2", "relative_intensity": null, "raman_active": true, "kinetic_energy": "F 97%", "motion": "stretches Y–F and Ca–F"}, {"frequency_cm-1": 465, "symmetry": "A1 (∥ c)", "relative_intensity": 10, "raman_active": true, "kinetic_energy": "F 87%", "motion": "stretches Ca–F"}, {"frequency_cm-1": 489, "symmetry": "A1 (∥ c)", "relative_intensity": 0, "raman_active": true, "kinetic_energy": "F 99%", "motion": "stretches Ca–F and Y–F"}, {"frequency_cm-1": 496, "symmetry": "B2 (∥ b)", "relative_intensity": 1, "raman_active": true, "kinetic_energy": "F 99%", "motion": "stretches Y–F"}]}, "structure": {"cell": {"a": 7.135, "b": 10.721, "c": 8.369}, "sites": [["Ca", "4a", 0, 0, 0], ["Y", "8c", 0, 0.1791, 0.4068], ["F", "4a", 0, 0, 0.2593], ["F", "4a", 0, 0, 0.5527], ["F", "8c", 0, 0.2281, 0.1462], ["F", "16e", 0.1922, 0.1404, 0.8957]], "relaxed_in": "r²SCAN", "starting_structure": "a calculated one from the Alexandria database"}, "ground_state": {"method": "r²SCAN", "program": "dft", "energy_above_hull_meV_per_atom": 52, "magnetic_order": "none"}, "notes_on_the_results": {"notes": ["The Born charges, as means over directions and each element's atoms, are 2.37 for Ca, 3.64 for Y and −1.21 for F. A line's dipole needn't follow from the mean Born charges, since their principal values run from −2.11 to −0.65 for F.", "In this method a strain lowers the structure's energy, so it is mechanically unstable, and these values are for it undistorted."]}, "run_times": {"this_property": ["r²SCAN DFPT Γ-point phonons, permittivity and Born charges with their ground state (11 atoms, 75 k-points, further k-points of its own for the field's response): 22 s on 16 vCPUs (AMD EPYC)."]}}